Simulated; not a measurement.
{"material": "amorphous SiO₂/largely crystalline HfO₂ with an oxide layer of 50% B and 50% Dy", "family": "dipole layers between amorphous silica and largely crystalline hafnia", "design": {"dopant": "B", "codopant": "Dy", "share": 50}, "added_cations_1e14_per_cm2": {"B": 3.63, "Dy": 3.63}, "method": "Learned potentials made this structure. NEP89 quenched the two films, and PET-MAD relaxed them, and then, with every mass set to 25 u, melted the middle of the stack at 5000 K, held it at 3200 K for 4.5 ps, cooled it to 1400 K in 9 ps and then to 100 K, and relaxed it. r²SCAN in our DFT code at 500 eV (PAW, Γ point, dipole correction) then relaxed it for up to 12 steps, towards 0.12 eV/Å. Atoms tagged 0 stayed where the potentials put them, and those tagged 2 moved as one body. The undoped stacks' and crystalline oxides' values were calculated beforehand in our DFT code, with the same PAW files. A threshold shift is the vacuum step of a blank, which is the same stack with a layer of HfO₂, less this stack's. The learned potential is poor for open 4f shells, so it melted Y in place of Dy, and only the DFT relaxation tells the two apart. There Dy is trivalent, with its 4f electrons held in the core, so their levels are left out of the gap.", "check_against_measurements": "This method missed its check: for six elements, differences between mean shifts were 0.32 V off, where 0.25 was allowed and predicting no change gives 0.44. That supports a large change's direction, and not its size. The other quantities are unchecked. No measured shift was compared for B. Measured with Dy alone, in other stacks: about −0.25 V from a 1 nm cap, of which an unknown share reached the interface (Van Elshocht et al., Journal of Vacuum Science and Technology B 27, 209, 2009).", "limits": "There is no silicon channel, gate metal or fixed charge, and the layer was put at the interface by hand. The potentials have no explicit long-range electrostatics. PET-MAD's energies favour large dipoles more than r²SCAN's do, so it probably exaggerates differences between layers. The slab's free faces can set its gap. The melt's height is fixed by an assumed volume for each oxide, which the added thickness mostly repeats.", "note": "This is one small glass. Its step scatters from glass to glass by 0.6 to 1.2 V, depending on the layer, so only the mean of many is a prediction. A state's shares are as our DFT code divides it among the atoms, and another division would give other shares.", "caution": "Some of these results are doubtful; see the notes after them.", "zero_of_the_shifts": "The blank only adds HfO₂ to HfO₂, which should shift nothing, yet its vacuum step lies 0.26 ± 0.05 V from that of the stack with no layer, for an unknown cause. So the zero of these shifts is unsure by about that much, and those from the blank were mostly more negative than the measured ones.", "threshold_shift_of_all_cells_V": {"mean": -0.361, "standard_error": 0.077, "cells": 128, "mean_from_the_stack_with_no_layer": -0.097}, "r2SCAN": {"vacuum_step_hafnia_less_silica_eV": -0.889, "slab_gap_eV": 3.491, "highest_filled_state_shares": {"O": 0.95, "Si": 0.0, "Hf": 0.04, "Dy": 0.0, "B": 0.0}, "lowest_empty_state_shares": {"O": 0.42, "Si": 0.0, "Hf": 0.58, "Dy": 0.0, "B": 0.0}, "threshold_shift_V": -0.933, "largest_force_left_eV_per_angstrom": 0.132, "dopants": {"B": {"effective_coordination_number": 2.7, "oxygen_bond_angstrom": 1.341, "share_of_its_oxygens_on_Si": 0.18, "share_of_its_oxygens_on_Hf": 0.55}, "Dy": {"effective_coordination_number": 5.24, "oxygen_bond_angstrom": 2.249, "share_of_its_oxygens_on_Si": 0.39, "share_of_its_oxygens_on_Hf": 0.57}}, "Si_O_Si_bridges": 42, "oxygens_on_one_Si": 13, "O_O_bonds": 0}, "structure_from_the_learned_potentials": {"cell_angstrom": [10.5, 10.5, 29.0], "elements": "O O Si O O O O O O Si Si Si Si O O Si O Si O O O Si Si O O Si O O Si O O O O Si O Si Si O O Si O O O O O O O O Si O O O Si O O O O Si Si Si Si O Si Si O O O O O Si O O Hf O O Hf O Hf Hf O O O Hf Hf O O Hf O Hf O Hf O O O Hf O Hf O O O O O Hf O O O O O O O O O O O O O O O O Hf O O Hf Hf O O O Hf O O Hf Hf O O O Hf O O Hf Hf O Hf Hf Hf O O Dy O B Dy B O O B O O O Dy O Dy O B O O", "tags": "11001001010010001110111011101010100111100110100101100101011000010011101021212121212121112222221211111221222211121111211111121122221122221221212211111111111111111111", "positions_angstrom": [[0.93, 2.574, 13.465], [4.456, 7.938, 9.968], [0.344, 5.976, 6.261], [9.718, 9.804, 5.45], [2.903, 2.468, 8.875], [4.152, 6.838, 7.948], [7.251, 0.693, 5.334], [7.814, 4.383, 11.818], [0.529, 8.757, 7.569], [7.114, 0.264, 11.326], [0.458, 9.596, 8.941], [3.5, 6.407, 6.521], [3.009, 5.302, 18.156], [6.832, 5.11, 6.811], [0.654, 3.058, 7.993], [5.507, 4.121, 6.68], [6.872, 10.477, 9.769], [9.138, 8.479, 11.164], [7.967, 5.416, 9.249], [6.113, 8.684, 7.954], [1.151, 2.274, 10.686], [4.127, 3.433, 9.372], [7.602, 5.677, 10.804], [4.323, 5.068, 6.064], [0.007, 8.462, 12.042], [1.362, 9.345, 11.758], [9.647, 3.575, 19.337], [5.189, 3.599, 8.188], [1.326, 2.064, 9.068], [5.562, 2.706, 5.808], [6.027, 6.024, 10.817], [8.28, 10.356, 7.537], [7.843, 1.693, 11.632], [6.818, 10.139, 8.221], [4.544, 0.043, 5.418], [1.617, 1.844, 12.207], [7.566, 8.743, 14.939], [3.739, 6.547, 11.918], [9.572, 9.046, 9.682], [5.759, 1.071, 5.971], [3.595, 9.379, 7.568], [4.355, 5.927, 14.02], [3.26, 1.743, 12.377], [9.48, 6.137, 7.191], [8.478, 10.037, 14.695], [8.721, 3.647, 7.542], [3.735, 7.748, 5.559], [1.572, 9.382, 10.117], [0.486, 8.895, 5.934], [8.303, 2.674, 13.992], [8.479, 6.992, 11.21], [1.92, 6.02, 6.739], [4.563, 8.34, 8.372], [4.888, 2.596, 10.523], [1.916, 9.595, 5.49], [3.788, 4.971, 9.876], [0.292, 7.362, 5.365], [4.478, 6.34, 10.491], [4.829, 1.894, 11.971], [8.717, 0.44, 6.066], [3.476, 9.358, 5.94], [0.119, 4.393, 5.783], [10.071, 3.192, 6.777], [7.458, 2.971, 12.609], [9.642, 1.796, 6.064], [0.574, 0.648, 8.565], [2.69, 9.008, 12.486], [0.891, 0.348, 12.372], [3.64, 3.234, 15.332], [8.234, 5.179, 7.678], [8.087, 9.563, 11.793], [5.866, 0.78, 7.567], [6.651, 5.923, 22.139], [0.712, 6.594, 15.173], [4.902, 7.036, 21.848], [9.552, 6.284, 16.478], [6.65, 4.55, 23.611], [8.331, 1.855, 19.292], [1.403, 3.259, 23.239], [4.979, 8.797, 17.908], [3.153, 4.55, 23.61], [0.054, 1.048, 16.402], [8.402, 8.51, 23.235], [4.86, 5.226, 15.832], [1.404, 9.765, 21.652], [8.2, 4.912, 17.406], [8.078, 3.421, 16.016], [10.234, 6.079, 20.127], [3.151, 5.923, 22.137], [3.151, 9.8, 23.611], [10.152, 0.676, 22.135], [10.152, 4.553, 23.612], [3.152, 2.109, 23.666], [6.652, 7.359, 23.664], [1.193, 7.582, 19.478], [1.403, 4.514, 21.655], [0.346, 0.11, 18.115], [10.268, 1.247, 19.934], [6.854, 0.684, 19.947], [6.51, 8.405, 13.798], [3.572, 5.562, 19.909], [8.4, 4.514, 21.656], [8.402, 3.259, 23.239], [7.012, 3.392, 19.561], [10.152, 2.111, 23.663], [3.151, 7.359, 23.662], [4.902, 1.788, 21.849], [10.152, 7.362, 23.663], [2.79, 5.448, 16.38], [6.368, 5.744, 19.996], [4.965, 1.137, 15.801], [8.4, 9.764, 21.651], [8.45, 7.172, 18.511], [10.384, 8.988, 19.676], [4.51, 4.573, 17.872], [6.441, 8.404, 20.012], [8.401, 7.039, 21.848], [9.841, 4.376, 15.609], [6.589, 9.1, 16.306], [2.043, 7.546, 16.345], [3.222, 2.815, 20.149], [8.456, 7.478, 15.42], [8.291, 8.847, 19.595], [6.651, 0.674, 22.139], [5.825, 2.836, 12.879], [3.008, 8.27, 20.249], [10.151, 9.802, 23.605], [1.403, 8.51, 23.235], [4.901, 9.761, 21.654], [1.403, 1.791, 21.848], [8.357, 5.284, 19.381], [1.037, 3.095, 19.86], [4.903, 4.512, 21.653], [6.653, 2.109, 23.665], [6.652, 9.8, 23.61], [4.902, 8.507, 23.237], [7.648, 1.998, 17.343], [8.402, 1.79, 21.847], [3.151, 0.674, 22.139], [5.114, 3.897, 19.707], [1.401, 7.039, 21.846], [4.674, 7.558, 19.609], [10.151, 5.925, 22.139], [4.903, 3.258, 23.237], [8.703, 10.354, 18.303], [3.021, 6.969, 18.14], [5.994, 0.388, 17.701], [5.617, 6.897, 16.565], [3.273, 1.928, 19.071], [1.432, 4.418, 14.817], [5.684, 8.21, 16.886], [4.502, 1.797, 18.549], [1.475, 9.099, 17.6], [4.307, 2.176, 15.555], [3.424, 8.358, 15.297], [2.478, 4.816, 12.993], [6.374, 4.097, 15.445], [4.42, 8.277, 13.467], [0.509, 6.745, 17.736], [9.943, 0.96, 14.347], [1.761, 4.316, 18.474], [3.484, 5.651, 12.971], [2.01, 1.459, 18.733], [5.589, 0.415, 11.968]]}, "structure_after_r2SCAN": {"cell_angstrom": [10.5, 10.5, 29.0], "elements": "O O Si O O O O O O Si Si Si Si O O Si O Si O O O Si Si O O Si O O Si O O O O Si O Si Si O O Si O O O O O O O O Si O O O Si O O O O Si Si Si Si O Si Si O O O O O Si O O Hf O O Hf O Hf Hf O O O Hf Hf O O Hf O Hf O Hf O O O Hf O Hf O O O O O Hf O O O O O O O O O O O O O O O O Hf O O Hf Hf O O O Hf O O Hf Hf O O O Hf O O Hf Hf O Hf Hf Hf O O Dy O B Dy B O O B O O O Dy O Dy O B O O", "tags": "11001001010010001110111011101010100111100110100101100101011000010011101021212121212121112222221211111221222211121111211111121122221122221221212211111111111111111111", "positions_angstrom": [[0.902, 2.63, 13.428], [4.431, 7.964, 9.954], [0.344, 5.976, 6.261], [9.718, 9.804, 5.45], [2.908, 2.438, 8.833], [4.152, 6.838, 7.948], [7.251, 0.693, 5.334], [7.76, 4.438, 11.787], [0.529, 8.757, 7.569], [7.093, 0.3, 11.319], [0.458, 9.596, 8.941], [3.5, 6.407, 6.521], [2.858, 5.548, 18.011], [6.832, 5.11, 6.811], [0.654, 3.058, 7.993], [5.507, 4.121, 6.68], [6.858, 10.484, 9.764], [9.122, 8.515, 11.154], [7.958, 5.44, 9.238], [6.113, 8.684, 7.954], [1.154, 2.328, 10.658], [4.106, 3.423, 9.348], [7.557, 5.726, 10.778], [4.323, 5.068, 6.064], [-0.002, 8.485, 12.022], [1.326, 9.402, 11.732], [9.518, 3.892, 19.329], [5.189, 3.599, 8.188], [1.328, 2.062, 9.055], [5.562, 2.706, 5.808], [5.973, 6.039, 10.764], [8.28, 10.356, 7.537], [7.8, 1.748, 11.606], [6.818, 10.139, 8.221], [4.544, 0.043, 5.418], [1.592, 1.886, 12.185], [7.445, 8.891, 14.836], [3.634, 6.568, 11.807], [9.567, 9.056, 9.666], [5.759, 1.071, 5.971], [3.595, 9.379, 7.568], [4.188, 5.951, 13.915], [3.229, 1.775, 12.363], [9.48, 6.137, 7.191], [8.391, 10.161, 14.614], [8.721, 3.647, 7.542], [3.735, 7.748, 5.559], [1.574, 9.381, 10.096], [0.486, 8.895, 5.934], [8.238, 2.768, 13.941], [8.419, 7.046, 11.19], [1.92, 6.02, 6.739], [4.563, 8.34, 8.372], [4.863, 2.601, 10.501], [1.916, 9.595, 5.49], [3.744, 4.962, 9.822], [0.292, 7.362, 5.365], [4.427, 6.343, 10.421], [4.795, 1.912, 11.954], [8.717, 0.44, 6.066], [3.476, 9.358, 5.94], [0.119, 4.393, 5.783], [10.071, 3.192, 6.777], [7.391, 3.032, 12.566], [9.642, 1.796, 6.064], [0.574, 0.648, 8.565], [2.679, 9.126, 12.428], [0.835, 0.403, 12.309], [3.637, 3.359, 15.299], [8.234, 5.179, 7.678], [8.108, 9.632, 11.775], [5.866, 0.78, 7.567], [6.507, 6.304, 22.017], [0.654, 6.745, 14.99], [4.758, 7.418, 21.726], [9.51, 6.439, 16.241], [6.506, 4.931, 23.489], [8.157, 2.202, 19.23], [1.259, 3.64, 23.117], [4.677, 8.976, 17.614], [3.009, 4.932, 23.488], [-0.298, 1.449, 16.34], [8.258, 8.891, 23.113], [4.765, 5.33, 15.731], [1.26, 10.146, 21.53], [8.211, 5.12, 17.288], [8.034, 3.57, 15.953], [10.086, 6.443, 20.007], [3.007, 6.304, 22.015], [3.007, 10.181, 23.489], [10.008, 1.058, 22.013], [10.008, 4.934, 23.49], [3.008, 2.49, 23.544], [6.508, 7.74, 23.542], [1.046, 7.802, 19.333], [1.259, 4.895, 21.533], [0.161, 0.386, 17.962], [10.1, 1.53, 19.829], [6.634, 1.178, 19.92], [6.431, 8.549, 13.662], [3.456, 5.853, 19.752], [8.256, 4.896, 21.534], [8.258, 3.64, 23.117], [6.87, 3.82, 19.439], [10.008, 2.492, 23.541], [3.007, 7.74, 23.54], [4.758, 2.169, 21.727], [10.008, 7.743, 23.541], [2.67, 5.628, 16.271], [6.204, 6.19, 19.88], [5.069, 1.325, 15.749], [8.256, 10.145, 21.529], [8.256, 7.448, 18.442], [10.32, 9.291, 19.44], [4.358, 4.774, 17.774], [6.222, 9.033, 19.566], [8.257, 7.42, 21.726], [9.788, 4.522, 15.44], [6.456, 9.235, 16.179], [1.919, 7.8, 16.166], [3.11, 3.057, 19.942], [8.327, 7.605, 15.27], [8.187, 9.076, 19.517], [6.507, 1.055, 22.016], [5.77, 2.883, 12.848], [2.875, 8.555, 20.075], [10.007, 10.184, 23.483], [1.259, 8.891, 23.113], [4.757, 10.142, 21.532], [1.259, 2.172, 21.726], [8.204, 5.586, 19.244], [0.892, 3.358, 19.744], [4.759, 4.893, 21.531], [6.509, 2.49, 23.543], [6.508, 10.182, 23.488], [4.758, 8.888, 23.115], [7.472, 2.27, 17.327], [8.258, 2.171, 21.725], [3.007, 1.055, 22.017], [4.954, 4.217, 19.631], [1.257, 7.42, 21.724], [4.531, 7.876, 19.38], [10.007, 6.306, 22.017], [4.759, 3.639, 23.115], [8.459, 10.617, 18.275], [2.81, 7.222, 17.997], [5.93, 0.444, 17.774], [5.456, 7.042, 16.424], [3.108, 2.117, 18.884], [1.37, 4.526, 14.73], [5.477, 8.378, 16.676], [4.286, 1.801, 18.372], [1.256, 9.476, 17.162], [4.351, 2.322, 15.527], [3.378, 8.461, 15.133], [2.316, 4.866, 12.839], [6.363, 4.312, 15.354], [4.372, 8.255, 13.324], [0.336, 7.063, 17.562], [9.814, 1.126, 14.259], [1.583, 4.621, 18.387], [3.338, 5.678, 12.85], [1.795, 1.732, 18.581], [5.565, 0.446, 11.942]]}, "notes_on_the_results": {"known_limit": "Where our DFT code holds a lanthanide's 4f shell in the core, it uses pslibrary's PAW files with an added f projector. That projector was set by agreement with VASP, so a repeat in VASP isn't wholly independent. "}, "run_times": ["melt and quench of 2 cells with the learned potential PET-MAD, 64 runs (164 atoms): 2,063 to 5,415 s each on 4 vCPUs (AMD EPYC, Intel Xeon).", "r²SCAN relaxation in our DFT code, 128 runs (164 atoms): 121 to 945 s each on 16 vCPUs (AMD EPYC, Intel Xeon).", "HSE06 single point in our DFT code, 4 runs (164 atoms): 488 to 1,310 s each on 16 vCPUs (AMD EPYC, Intel Xeon)."]}